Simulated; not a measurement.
{"formula": "NbSb3(PO4)6", "space_group": "R3", "property": "electronic permittivity and Born charges", "method": {"name": "HSE06 perturbation theory, with the ions held, on the structure from r²SCAN", "program": "dft", "known_error": "In our tests of HSE06 on 19 crystals without moments, the electronic permittivity was typically 2% from the measured one, and at worst 35% too low."}, "notes": ["The indices and the reflectance, at normal incidence, hold well below the gap and above the vibrations, and the polarisability is by Clausius and Mossotti's relation. A single permittivity is a mean over directions, and the single index and the reflectance follow from the mean electronic permittivity. The principal indices are listed lowest first, and the birefringence is their spread.", "Tensors have x along a and y in the plane of a and b, and a Born tensor is that of the atom at its site's listed position, with a row for each direction of the field. An element's sites are numbered in the structure's order.", "The structure's stability wasn't tested in HSE06.", "The values leave out spin–orbit coupling.", "The remaining notes are on the crystal's structure and ground state.", "The gap in r²SCAN is typically 20 to 30% too narrow, by our tests."], "values": {"electronic_permittivity": 3.02, "refractive_index": 1.74, "principal_refractive_indices": [1.722, 1.747, 1.747], "birefringence": 0.025, "reflectance_below_the_gap": 0.073, "electronic_polarisability_Å3_per_formula_unit": 45.3, "electronic_permittivity_tensor": [[3.05, 0, 0], [0, 3.05, 0], [0, 0, 2.97]], "born_charges_e": [{"site": "Nb", "mean": 6.83, "tensor": [[6.87, 1.21, 0], [-1.21, 6.87, 0], [0, 0, 6.74]]}, {"site": "Sb1", "mean": 5.15, "tensor": [[5.1, 0.64, 0], [-0.64, 5.1, 0], [0, 0, 5.24]]}, {"site": "Sb2", "mean": 5.08, "tensor": [[5.23, 0.23, 0], [-0.23, 5.23, 0], [0, 0, 4.77]]}, {"site": "Sb3", "mean": 5.29, "tensor": [[5.4, 0.09, 0], [-0.09, 5.4, 0], [0, 0, 5.07]]}, {"site": "P1", "mean": 4.28, "tensor": [[4.59, -0.39, 0.11], [0.82, 4.26, -0.46], [-0.64, -0.98, 4.01]]}, {"site": "P2", "mean": 4.15, "tensor": [[3.94, -0.49, -0.34], [0.92, 4.34, -0.39], [-0.61, 0.75, 4.18]]}, {"site": "O1", "mean": -1.89, "tensor": [[-1.16, 0.51, 0.25], [0.41, -3.18, -0.58], [0.33, -0.85, -1.33]]}, {"site": "O2", "mean": -2.35, "tensor": [[-1.54, 1.04, 0.55], [1.16, -3.78, -1.13], [0.86, -1.69, -1.72]]}, {"site": "O3", "mean": -1.95, "tensor": [[-1.39, 0.82, -0.93], [0.42, -2.08, 1.21], [-0.62, 1.21, -2.38]]}, {"site": "O4", "mean": -1.92, "tensor": [[-1.73, 1.05, -0.4], [0.84, -2.63, 0.63], [-0.49, 1.01, -1.41]]}, {"site": "O5", "mean": -1.87, "tensor": [[-2.2, -0.07, -1.18], [-0.21, -1.09, -0.05], [-0.91, 0, -2.3]]}, {"site": "O6", "mean": -1.89, "tensor": [[-1.25, -0.62, -0.21], [-0.95, -3.1, -0.84], [-0.53, -1.07, -1.3]]}, {"site": "O7", "mean": -2.24, "tensor": [[-1.37, -0.68, 0.97], [-0.63, -2.55, 1.7], [0.75, 1.28, -2.79]]}, {"site": "O8", "mean": -1.79, "tensor": [[-1.54, -0.32, -0.55], [-0.48, -1.6, -0.7], [-0.56, -0.75, -2.23]]}]}, "structure": {"cell": {"a": 8.567, "c": 22.251}, "sites": [["Nb", "3a", 0, 0, -0.0004], ["Sb", "3a", 0, 0, 0.2147], ["Sb", "3a", 0, 0, 0.4988], ["Sb", "3a", 0, 0, 0.7181], ["P", "9b", 0.0528, 0.6769, 0.2777], ["P", "9b", 0.0801, 0.3839, 0.7778], ["O", "9b", 0.0029, 0.1783, 0.7737], ["O", "9b", 0.0306, 0.8177, 0.9551], ["O", "9b", 0.0657, 0.8452, 0.5613], ["O", "9b", 0.0824, 0.8686, 0.2663], ["O", "9b", 0.1583, 0.7005, 0.3369], ["O", "9b", 0.1628, 0.3944, 0.1184], ["O", "9b", 0.1883, 0.4648, 0.7198], ["O", "9b", 0.2131, 0.4462, 0.8322]], "relaxed_in": "r²SCAN", "starting_structure": "a calculated one from the Alexandria database"}, "ground_state": {"method": "r²SCAN", "program": "dft", "energy_above_hull_meV_per_atom": 2, "magnetic_order": "none"}, "run_times": {"this_property": ["HSE06 single point (34 atoms, 2×2×2 k-mesh): 31 s on 16 vCPUs (Intel Xeon).", "HSE06 DFPT permittivity and Born charges with their ground state (34 atoms, 2×2×2 k-mesh, further k-points of its own for the field's response): 99 s on 16 vCPUs (Intel Xeon).", "Together these used 35 vCPU-minutes."]}}